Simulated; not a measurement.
{"fragment": "Al(CH3CH(CH2)CH3)3", "formula": "AlC12H27", "covered_by": "CO*, 10 in the cell, or 6.2 a nm²", "abbreviations": {"CH3CH(CH2)CH3": "isobutyl, C4H9"}, "face": "RuAl(100)", "about": "Part of a network of reactions for the thermal atomic layer deposition of RuAl on itself. The slab was cut from the crystal at rev-vdW-DF2's lattice (a = 2.993 Å), and is 8.8 Å thick, with its lowest 57% of atoms held and Al outermost. In rev-vdW-DF2 it had the lowest surface energy of 8 endings of 5 low-index faces that aren't polar, each in its smallest cell, at chemical potentials midway between those of the film's equilibria with its two neighbouring solids. In rev-vdW-DF2's tests of this slab with Cl, CO and an adatom, a finer k-mesh than the energies' moved an energy of adsorption by up to 0.02 eV (0.9%), a wider cell (where the site was the same) by 0.02 eV (0.9%), and more held layers by 0.02 eV (1.2%), where the percentages are of those energies' mean size.", "method": "Plane-wave PAW DFT in our DFT code. rev-vdW-DF2 made the structures and vibrations, from starts that learned potentials proposed, and r²SCAN+rVV10, optB88-vdW and RPBE are single points on those structures. optB88-vdW is close kin to rev-vdW-DF2, so their agreement shows little. RPBE has no dispersion, so it binds large fragments too weakly, to the slab and to each other. A star marks what is adsorbed. Energies are electronic, with no zero-point energy unless they say so. PET-MAD ran with D3 dispersion. The slab is Al72Ru54, with its lowest 72 atoms held, in a cell of 1.61 nm² by 30 Å, with a dipole correction. Its k-mesh is 2×2 shifted for structures and 3×3 for energies, which are extrapolated from a Gaussian smearing of 0.2 eV. Each energy had a search for lower electronic states. rev-vdW-DF2's also tested for a magnet, and the other methods have spin only where it found one. In a bond or a structure the slab's atoms are marked (s) and the layer's (l), and z is from the slab's highest atom under the layer alone. Atoms count as bonded within 1.22 times the sum of their covalent radii plus 0.1 Å, and hollows of different stacking aren't told apart. Wavenumbers are with the slab held still, so by the reduced mass the stretch of a bond to one of its atoms is too low, by up to about half where that atom is much the lighter. The layer is held still too, so the stretch of a heavy atom's bond to one of its light atoms can be several times too low. The layer's copies are spectators, and whatever the equation names is added to them. Every structure has that same count, which stay whole on the slab but are arranged anew, and its energy is taken against the layer alone, as its own search arranged it, which needn't be the lowest way. What is added can squeeze the spectators into the rest of a small cell, which can cost more than on a wide face at this coverage. Only a metal atom that is added, bare or in a complex, may bond to spectators, and not if one of its ligands is their like. Any other bond to one counts as another species, and so as another step. Whether such a layer would form, or last at a process's temperature, isn't tested here.", "the_layer_alone_in_rev-vdW-DF2": {"copies_by_their_bonds": {"C to 1 Al": 10}}, "known_errors": ["Against 9 binding energies of H, O and small molecules on Ru, Rh and Ir, derived from measurements, the mean absolute error was 0.33 eV (29% of the mean size) in rev-vdW-DF2, 0.49 (43%) in r²SCAN+rVV10, 0.33 (29%) in optB88-vdW and 0.29 (25%) in RPBE. In rev-vdW-DF2, all of them were too strong. RPBE's error is mostly that of NH₃ and two alkanes, which it binds too weakly or not at all. In rev-vdW-DF2, 7 differences between them of over 0.2 eV (0.61 on average) were 25% off, and 100% had the right sign. So rev-vdW-DF2 missed our pass mark (0.2 eV and 25%, with differences under 50% off and 85% right in sign). Trends between faces are barely tested. No measured case had a halogen, a precursor or a large ligand, or was on Mo or a compound.", "In all 26 whole reactions that were checked against tabulated enthalpies (of metal halides, carbonyls and RuO₄), all four methods put the way from the gaseous precursor to the film too far uphill, by a mean 1.6 to 1.9 eV a molecule (47% to 57% of the mean size). Their spread doesn't show this error, and how it's shared among the steps is unknown.", "That check is of clean faces. Among spectators only two values were checked, water's binding among O on Ru and CO's barrier to burning among O on Rh (with 0.44 of a layer, against the measured 0.5), and the mean absolute error was 0.18 eV (20% of the mean size) in rev-vdW-DF2, 0.33 (37%) in r²SCAN+rVV10, 0.18 (21%) in optB88-vdW and 0.27 (30%) in RPBE. These are too few for a pass.", "A lower arrangement may exist. A fragment that is no step's reactant has seldom had such a start.", "Of 161 random states and tops on covered faces, a search twice as long from another seed found one lower by over 0.1 eV for 29 (18%), by 1.12 eV at most, and only a higher one for 25. It found one for 1 of the 2 that had none.", "In 14 random cases with no spin in the narrower cells, VASP's r²SCAN+rVV10 gave the saddles' heights over their two ends within 0.008 eV of this program's on average (1.0% of their mean size), and 0.04 eV at worst."], "search": "The learned potential PET-MAD relaxed 56 starts, and then 32 changes to the lowest. The starts brought the free molecule down onto the layer or into a hole in it, or took its poses from the clean face, so a lower form may lie behind a barrier. One more had DFT's state on the clean face, held while the spectators settled. Another learned potential relaxed the lowest again. DFT relaxed 6 of the proposed structures.", "reaction": "Al(CH3CH(CH2)CH3)3(g) → Al(CH3CH(CH2)CH3)3*", "its_energy_eV": {"covered": {"rev-vdW-DF2": -1.59, "r²SCAN+rVV10": -1.82, "optB88-vdW": -1.89, "RPBE": 1.43, "range": "3.32 eV, 197% of their mean size (0.30 eV without RPBE)", "signs": "differ, but only by RPBE's"}, "clean": {"rev-vdW-DF2": -1.69, "r²SCAN+rVV10": -1.83, "optB88-vdW": -1.78, "RPBE": 0.21}}, "rise_from_the_clean_face_eV": {"rev-vdW-DF2": 0.09, "r²SCAN+rVV10": 0.01, "optB88-vdW": -0.11, "RPBE": 1.22, "range": "1.33 eV, 372% of their mean size (0.20 eV without RPBE)", "signs": "differ"}, "in_rev-vdW-DF2": {"bonded": "C to 1 Al; H to 1 Al; Al to a spectator's O", "bonded_on_the_clean_face": "Al to 4 Al and 1 Ru; C to 1 Al (×2); H to 1 Al", "bonds_to_the_slab_Å": {"C2–Al(s)": [2.45], "H4–Al(s)": [2.0]}, "own_bonds_Å": {"Al1–C2": 2.09, "C2–C5": 1.52, "C5–C7": 1.53, "C5–C11": 1.53, "Al1–C15": 1.99, "C15–C18": 1.54, "C18–C20": 1.53, "C18–C24": 1.53, "Al1–C28": 2.0, "C28–C31": 1.54, "C31–C33": 1.53, "C31–C37": 1.53}, "bader_charge_e": -0.05, "bader_charges_e": {"Al1": 2.31, "C2": -0.66, "C5": 0.08, "C7": 0.03, "C11": 0.02, "C15": -0.66, "C18": 0.09, "C20": -0.0, "C24": 0.02, "C28": -0.64, "C31": 0.09, "C33": 0.02, "C37": 0.02}, "work_function_eV": {"the_layer_alone": 4.44, "with_it": 4.5}, "wavenumbers_cm-1": "39 52 54 64 72 74 91 99 107 113 117 120 134 143 163 190 217 230 236 246 280 287 296 301 334 346 367 373 376 384 409 462 496 531 562 592 628 662 735 794 798 806 853 890 899 900 938 941 946 949 952 958 980 995 1000 1013 1024 1097 1151 1158 1158 1163 1169 1172 1187 1194 1264 1271 1297 1304 1314 1318 1322 1345 1347 1357 1358 1363 1374 1396 1400 1423 1428 1430 1435 1437 1440 1442 1447 1450 1452 1456 1459 2512 2759 2816 2847 2872 2889 2895 2897 2900 2900 2917 2927 2930 2935 2946 2971 2979 2980 2991 2998 2999 3002 3005 3010 3015 3020 3025", "to_the_nearest_spectators_Å": ["Al1–O(l) 1.95", "H22–O(l) 2.54", "H34–O(l) 2.57"], "structure_Å": "Al1 0.00 0.00 3.25; C2 0.82 1.72 2.40; H3 -0.11 2.22 2.06; H4 1.27 1.05 1.63; C5 1.87 2.72 2.88; H6 2.20 3.35 1.99; C7 1.34 3.72 3.90; H8 2.10 4.46 4.15; H9 0.46 4.25 3.51; H10 1.04 3.20 4.83; C11 3.14 2.03 3.37; H12 3.94 2.76 3.59; H13 3.53 1.31 2.63; H14 2.94 1.46 4.29; C15 -1.45 0.16 4.61; H16 -0.97 0.19 5.60; H17 -1.93 -0.84 4.57; C18 -2.54 1.24 4.56; H19 -3.41 0.90 5.16; C20 -3.06 1.47 3.13; H21 -2.27 1.94 2.52; H22 -3.93 2.13 3.12; H23 -3.33 0.51 2.65; C24 -2.08 2.57 5.15; H25 -1.73 2.45 6.19; H26 -1.24 2.98 4.56; H27 -2.89 3.32 5.14; C28 1.39 -1.43 3.45; H29 2.29 -1.08 2.88; H30 0.99 -2.28 2.86; C31 1.85 -1.97 4.82; H32 2.63 -2.73 4.66; C33 0.70 -2.66 5.56; H34 0.26 -3.47 4.95; H35 -0.10 -1.96 5.81; H36 1.06 -3.11 6.50; C37 2.47 -0.88 5.69; H38 2.77 -1.28 6.67; H39 3.37 -0.45 5.22; H40 1.76 -0.06 5.88; Al(s) 0.64 1.95 -0.03; O(l) -0.87 -0.55 1.60; O(l) -5.93 3.70 3.11; O(l) -1.19 -4.57 3.15"}, "notes": ["Al(CH3CH(CH2)CH3)3* is bound differently on the clean face (Al to 4 Al and 1 Ru; C to 1 Al (×2); H to 1 Al), so the two faces' values are of unlike states."], "doubts": ["Some of these results are doubtful; see the notes after them."], "notes_on_the_results": {"doubts": ["In rev-vdW-DF2 1 of 6 starts of Al(CH3CH(CH2)CH3)3* didn't stay as they were. The lowest of those bonded to a spectator, or changed or pushed off one, 1.01 eV above the given state."]}, "run_times": ["a search for a fragment's layers with the learned potential PET-MAD (178 atoms): 6,354 s on 16 vCPUs (Intel Xeon).", "anneals by molecular dynamics, and relaxations with a learned potential, and not DFT (146 atoms): 112 s on one shared H100.", "relaxations with a learned potential, and not DFT, 2 runs (146 to 186 atoms): 2 s each on one shared H100.", "rev-vdW-DF2 relaxation of a slab in our DFT code, 11 runs (146 to 186 atoms): 295 to 1,408 s each on 16 vCPUs (AMD EPYC, Intel Xeon).", "rev-vdW-DF2 single point on a slab in our DFT code, with a search for lower electronic states, 4 runs (146 to 186 atoms): 104 to 893 s each on 16 vCPUs (AMD EPYC, Intel Xeon).", "a search for a fragment's poses with the learned potential PET-MAD (166 atoms): 1,411 s on 16 vCPUs (AMD EPYC).", "a search for a fragment's poses among spectators with the learned potential PET-MAD (186 atoms): 1,416 s on 16 vCPUs (Intel Xeon).", "a search for spectators' places around a held fragment with the learned potential PET-MAD (186 atoms): 406 s on 16 vCPUs (Intel Xeon).", "r²SCAN+rVV10 single point on a slab in our DFT code, with a search for lower electronic states, 2 runs (146 to 186 atoms): 228 to 669 s each on 16 vCPUs (AMD EPYC, Intel Xeon).", "optB88-vdW single point on a slab in our DFT code, with a search for lower electronic states, 2 runs (146 to 186 atoms): 167 to 417 s each on 16 vCPUs (Intel Xeon).", "RPBE single point on a slab in our DFT code, with a search for lower electronic states, 2 runs (146 to 186 atoms): 102 to 162 s each on 16 vCPUs (Intel Xeon).", "rev-vdW-DF2 force constants of an adsorbate by finite differences in our DFT code, 7 runs (186 atoms): 1,058 to 3,130 s each on 16 vCPUs (AMD EPYC, Intel Xeon)."]}